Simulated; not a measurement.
{"formula": "V3Co5", "space_group": "Cmmm", "property": "plasma frequency and Fermi velocity", "method": {"name": "r²SCAN", "program": "The DFT code and BoltzTraP2 26.3.1", "known_error": "In our tests on 28 metals, its plasma frequencies missed the measured ones by 13% in the median and were mostly too high, most of all in the magnets Fe and FeSn, at 1.7 and 2.6 times the measured."}, "notes": ["BoltzTraP2 interpolated the bands from 360 irreducible k-points. The sums over the Fermi surface are at 300 K, without spin–orbit coupling. The plasma frequency is Drude's, unscreened. All electrons are taken to have one mean free path λ, which isn't calculated. Correlations that make electrons heavier are left out.", "These are the figures of the magnetic order that is given, and can change much with that order.", "The remaining notes are on the crystal's structure and ground state.", "r²SCAN puts the magnetic metals Cr, Fe and Co too low in energy beside many of their compounds, so one that has been made can seem unstable, most of all where that element is among its competing phases.", "r²SCAN can give a metal moments that are too large, or that the real one lacks, and can choose the wrong order."], "caution": "The crystal's structure or ground state is in some doubt; see the notes after the results.", "structure": {"cell": {"a": 6.183, "b": 7.501, "c": 3.955}, "sites": [["V", "2a", 0, 0, 0], ["V", "4j", 0, 0.2885, 0.5], ["Co", "2b", 0.5, 0, 0], ["Co", "4e", 0.25, 0.25, 0], ["Co", "4h", 0.2091, 0, 0.5]], "relaxed_in": "r²SCAN", "starting_structure": "a calculated one from the Alexandria database"}, "values": {"plasma_frequency_eV": 2.65, "rms_fermi_velocity_1e5_m_per_s": 2.14, "resistivity_times_mean_free_path_1e-16_ohm_m2": 16.5, "lowest_plasma_frequency_eV": 2.47, "highest_plasma_frequency_eV": 2.9, "resistivity_times_mean_free_path_along_best_axis_1e-16_ohm_m2": 14.3, "resistivity_times_mean_free_path_along_worst_axis_1e-16_ohm_m2": 18.2, "spin_polarisation_of_current_percent": 26}, "ground_state": {"method": "r²SCAN", "program": "dft", "energy_above_hull_meV_per_atom": 70, "magnetic_order": "ferromagnetic"}, "notes_on_the_results": {"notes": ["The plasma frequency is 2.90 eV along c, 2.57 along b and 2.47 along a, with a root mean square of 2.65.", "The resistivity times λ is 14.3 × 10⁻¹⁶ Ω m² along c, 17.5 along b and 18.2 along a, with a harmonic mean of 16.5.", "The mean plasma frequency is 2.11 eV for the majority spin and 1.61 eV for the minority spin, which add in squares. In these sums the two spins have 0.55 and 0.13 states per eV and atom, with root-mean-square velocities of 1.89 and 2.99 × 10⁵ m/s. With one relaxation time, the current's spin polarisation is 26%, in favour of the majority spin.", "The remaining notes are on the crystal's structure and ground state.", "Learned potentials relaxed some other structures of this formula and put them higher, and DFT didn't calculate them, so one may still be lower."]}, "run_times": {"this_property": ["r²SCAN single point with band energies, 3 runs (8 atoms, 1,000 k-points, spin-polarised): from 20 s (bands at 360 k-points) to 22 s (bands at 320 k-points) on 16 vCPUs, summing to 63 s.", "BoltzTraP2, band interpolation and Boltzmann transport, 2 runs (8 atoms, 16 bands): 8 s (137 irreducible k-points) and 11 s (360 irreducible k-points) on 4 vCPUs (AMD EPYC).", "Together these used 18 vCPU-minutes."]}}